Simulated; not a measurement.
{"formula": "Pa2Ru6P", "space_group": "Fm-3m", "property": "orbital make-up of the electronic states", "method": {"name": "r²SCAN, with Löwdin's projections of the states", "program": "our DFT code", "known_error": "In our tests on 61 crystals, our DFT code and VASP agreed within 0.05 eV on a centre and 1 point on a share nine times in ten, but another choice of orbitals often changes a share by 10 to 60% of itself, and typically moves a centre by 0.1 eV, or by 0.3 for an early metal's d and 0.7 for a metal's p."}, "notes": ["Our DFT code projects the states on free atoms' orbitals, made orthogonal by Löwdin's method, and our own script averages over energy, so counts and shares are approximate.", "A shell's centre is the mean energy of the middle 80% of its filled states, over all its element's atoms, and its marks are the means around their 10% and 90% points. Its count includes its share of the bonds, so a formally empty shell has one too.", "Energies are from the Fermi level, and states are counted down to −12 eV, or −17 for Pa 6d and P 3p. A shell may have gaps between its marks, so its centre is a mean and needn't be a level. Weight in a distant band can pull a mark far out, and the centre too.", "In reality the 5f states of Pa are much changed by spin–orbit coupling and by correlation, which are left out, so their figures are only a rough guide.", "Densities of states are of both spins, and are converged to about 5%, except beside narrow peaks and in dips. Those at the Fermi level are averaged over about 0.1 eV, so beside a steep edge they take in its tail.", "The rest of the states lies in shells that aren't named, such as most elements' outer s, or in no orbital, as between the atoms. Most metals' empty p shells aren't projected on, so their neighbours' counts and shares take in part of that weight.", "The d shell of Pa is wide enough to take in part of the neighbours' states, so its weight in the filled states and at the Fermi level can be too high.", "The remaining notes are on the crystal's structure and ground state.", "Few compounds of Pa have been made, so a missing competing phase is likelier than usual.", "DFT can miss strong correlation in the 5f bands of protactinium, so the real states at the Fermi level may be quite different."], "structure": {"cell": {"a": 8.35}, "sites": [["Pa", "8c", 0.25, 0.25, 0.25], ["Ru", "24e", 0.2647, 0, 0], ["P", "4a", 0, 0, 0]], "relaxed_in": "r²SCAN", "starting_structure": "a calculated one from the Alexandria database"}, "values": {"filled_shells": {"Pa 6d": {"electrons_per_atom": 3.1, "centre_eV": -2.93, "lower_mark_eV": -5.2, "upper_mark_eV": -0.9}, "Pa 5f": {"electrons_per_atom": 1.6, "centre_eV": -1.77, "lower_mark_eV": -3.7, "upper_mark_eV": -0.5}, "Ru 4d": {"electrons_per_atom": 7.2, "centre_eV": -2.55, "lower_mark_eV": -4.8, "upper_mark_eV": -0.9}, "P 3p": {"electrons_per_atom": 3.1, "centre_eV": -5.98, "lower_mark_eV": -6.9, "upper_mark_eV": -2.3}}, "states_at_the_fermi_level_per_eV_per_atom": 0.48, "mean_states_per_eV_per_atom_in_ranges_from_the_fermi_level": {"−1.5 to 0 eV": 1.11, "−0.3 to 0 eV": 0.58, "0 to 0.3 eV": 0.46, "0 to 1.5 eV": 0.82}, "shares_at_the_fermi_level_percent": {"Ru 4d": 67, "Pa 5f": 14, "Pa 6d": 8, "P 3p": 3, "the rest": 9}, "states_at_the_fermi_level_per_eV_per_atom_of_its_element": {"Pa 6d": 0.17, "Pa 5f": 0.3, "Ru 4d": 0.48, "P 3p": 0.11}}, "ground_state": {"method": "r²SCAN", "program": "our DFT code", "energy_above_hull_meV_per_atom": 0, "magnetic_order": "none"}, "notes_on_the_results": {"notes": ["Within 1.5 eV of the Fermi level the density of states, per eV and atom and averaged over about 0.1 eV, is highest (3.26) at the upper end of that range. Within 1.5 eV of the Fermi level it is lowest (0.46) at +0.15 eV."]}, "run_times": {"this_property": ["Our DFT code, r²SCAN single point with density of states (9 atoms, 8×8×8 k-mesh, 14×14×14 k-mesh for the density of states): 47 s on 4 vCPUs (Intel Xeon)."]}}